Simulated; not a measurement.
{"formula": "Na3LiI4", "space_group": "Cmmm", "property": "band gap", "method": {"name": "HSE06, without phonons or spin–orbit coupling, but for the values that name the coupling", "program": "dft"}, "notes": ["The change that spin–orbit coupling makes to the gap is from HSE06 made self-consistent with it."], "caution": "The crystal's structure or ground state is in some doubt; see the notes after the results.", "structure": {"cell": {"a": 8.924, "b": 12.594, "c": 4.444}, "sites": [["Na", "2a", 0, 0, 0], ["Na", "4f", 0.25, 0.25, 0.5], ["Li", "2b", 0.5, 0, 0], ["I", "4h", 0.2612, 0, 0.5], ["I", "4i", 0, 0.2559, 0]], "relaxed_in": "r²SCAN+rVV10", "starting_structure": "a calculated one from the Alexandria database"}, "values": {"band_gap_eV": 4.85, "gap_type": "direct", "valence_top_at": "Γ", "conduction_bottom_at": "Γ", "least_direct_gap_eV": 4.85, "band_gap_with_spin_orbit_eV": 4.49, "least_direct_gap_with_spin_orbit_eV": 4.49}, "ground_state": {"method": "r²SCAN+rVV10", "program": "dft", "energy_above_hull_meV_per_atom": 8, "band_gap_eV": 4.56, "band_gap_with_spin_orbit_eV": 4.23, "magnetic_order": "none"}, "notes_on_the_results": {"notes": ["The remaining notes are on the crystal's structure and ground state.", "Learned potentials relaxed some other structures of this formula and put them higher, and DFT didn't calculate them, so one may still be lower."], "on_the_method": {"known_error": "In our tests on ten ionic halides to which it gave 4 to 6 eV, HSE06 was 1.1 to 2.6 eV narrower than the measured band gap."}}, "run_times": {"this_property": ["HSE06 single point with band energies (8 atoms, 45 k-points, bands at 4 k-points): 25 s on 16 vCPUs (Intel Xeon).", "HSE06 single point (8 atoms, 16 k-points): 5 s on 16 vCPUs (Intel Xeon).", "HSE06+SOC single point (8 atoms, 16 k-points): 61 s on 16 vCPUs (Intel Xeon).", "Together these used 24 vCPU-minutes."]}}